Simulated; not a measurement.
{"title": "The residual resistivity of TaN (WC type) with vacancies on sites of N, 5.9 for each 100 of all its sites, which is 12% of its N sites", "composition, at.%": {"Ta": 53.1, "N": 46.9}, "the perfect crystal": "TaN (WC type), P-6m2 (187)", "series": ["The residual resistivity of TaN (WC type) with vacancies on sites of N", "The residual resistivity of TaN (WC type) with defects, about 6 for each 100 of all the crystal's sites", "The residual resistivity of nitrides with vacancies on sites of N, about 6 for each 100 of all the crystal's sites"], "method": "The Kubo–Greenwood formula, summed by our own script on the levels and velocities of plane-wave PAW DFT in VASP 6.6.1, in r²SCAN, PBEsol and LDA, all on structures that PBEsol relaxed at 520 eV on 2×2×2 k-points. Each method has one self-consistent run on each cell, on 8 other inequivalent k-points, at 400 eV, with a Gaussian smearing of 0.1 eV and the PBE PAW datasets N and Ta. The runs have no spin, and no moments were tried. A periodic cell conducts perfectly by itself, so each one's conductivity, as a mean over directions, was summed with an added scattering rate η of 0.1 to 0.5 eV (a Lorentzian's half width), and fitted to 1/(ρ + aη) + cη. The result is the cells' mean ρ, and the extrapolation is our own. The atoms are at rest, so it leaves out phonons, as well as grain boundaries, surfaces, spin–orbit coupling and localisation beyond the cell.", "structures found by": "Three supercells of different shapes each had 102 Ta and 102 N sites. In each, 12 random N atoms were taken out. Each cell was shaken and relaxed on the learned potential PET-MAD, and PBEsol then relaxed its atoms and its cell. The disorder is frozen in, and wasn't annealed. We didn't calculate whether the crystal would hold so much, or would hold it in this form, so a real film may instead have other defects, clusters or a second phase.", "our tests": "We compared about 680 of our results with about 3 defects for each 100 sites, in PBEsol, with the dilute limit by another method and program, which they needn't match exactly. In hosts with ample carriers, about 530 defects with no spin gave a median of 0.99 times that limit, with four fifths between 0.78 and 1.22 times, and all between 0.3 and 2.5. Another 70 weak scatterers, whose limit is under 5 µΩ·cm, gave 0.8 to 2.3 times, and 34 that were run with spin 0.2 to 1.9. In semimetals and other hosts with few carriers, 46 gave 0.1 to 3.3 times. That leaves out the cases that we call unresolved and ten whose guests lay in another place, and no larger amount was compared. The functionals share these errors, so their spread is no bound on them.", "lab check": "This method narrowly passed its lab check on crystals. r²SCAN (or PBEsol, for three with moments) was off by a factor of 1.32 on average, where our limit for passing is 1.35, against the measured residual resistivities of 21 crystals with 2 to 26% of vacancies or solutes. It gave 0.6 to 1.3 times the measured value, but 3.5 times for one nitride whose perfect crystal is unstable. It put in the right order all ten pairs that differ only in amount, and whose measured values differ by over 20%. None had interstitials or exchanged atoms, and none was of NiAl, TiN, Ru, Mo, Rh or Ir.", "doubts": ["Some of these results are doubtful; see the notes after them."], "results": {"r²SCAN": {"the residual resistivity, in µΩ·cm": 765, "the same from each cell alone, µΩ·cm": [1020, 688, 588], "the same from η of 0.2 to 0.6 eV, µΩ·cm": 769, "the same for the perfect crystal, which should give zero, µΩ·cm": 268.8, "states at the Fermi level, per eV and atom": 0.18}, "PBEsol": {"the residual resistivity, in µΩ·cm": 670, "the same from each cell alone, µΩ·cm": [875, 639, 495], "the same from η of 0.2 to 0.6 eV, µΩ·cm": 676, "the same for the perfect crystal, which should give zero, µΩ·cm": 179.2, "states at the Fermi level, per eV and atom": 0.21, "the perfect crystal's states there": 0.033}, "LDA": {"the residual resistivity, in µΩ·cm": 653, "the same from each cell alone, µΩ·cm": [849, 630, 479], "the same from η of 0.2 to 0.6 eV, µΩ·cm": 663, "the same for the perfect crystal, which should give zero, µΩ·cm": 178.3, "states at the Fermi level, per eV and atom": 0.21, "the perfect crystal's states there": 0.033}}, "the methods' range, as % of their mean": 16, "the resistivity over the number of defects for each 100 of all the sites, µΩ·cm": {"r²SCAN": 130, "PBEsol": 110, "LDA": 110}, "each element's rough share of the states at the Fermi level within the atoms' spheres, in r²SCAN, %": {"Ta": 93, "N": 7}, "the relaxed cells, in PBEsol": {"density, g/cm³": 15.2, "the perfect crystal's density, g/cm³": 15.2, "swelling over the perfect crystal with as many sites, % by volume (unsure by 0.5 points or more)": -0.3, "the largest principal strain of any cell against the perfect crystal, at equal volumes, % (unsure by up to 2 points)": 0.2, "rms move of the atoms from their sites, Å": 0.02, "shortest and typical distance from an atom of the first element to the nearest of the second, Å": {"N–N": [2.84, 2.87], "N–Ta": [2.17, 2.2], "Ta–Ta": [2.81, 2.87]}}, "the first cell": {"vectors, Å": [[8.753, -0.002, -8.599], [5.832, 10.101, 5.732], [7.314, -7.601, 8.618]], "atoms, Å": [["N", 1.46, 0.85, 1.43], ["N", 7.33, -4.24, 7.19], ["N", 4.37, 0.84, -1.43], ["N", 4.37, 0.86, 1.43], ["N", 4.4, 0.9, 4.28], ["N", 10.24, -4.24, 4.31], ["N", 10.24, -4.23, 7.18], ["N", 2.92, 3.38, 1.43], ["N", 8.75, -1.7, 1.44], ["N", 8.76, -1.71, 4.31], ["N", 8.78, -1.71, 7.18], ["N", 7.3, 0.83, -4.3], ["N", 7.3, 0.83, -1.44], ["N", 7.3, 0.84, 1.43], ["N", 7.31, 0.81, 4.3], ["N", 7.31, 0.81, 7.18], ["N", 5.85, 3.38, 1.43], ["N", 4.38, 5.9, 4.3], ["N", 13.15, -4.24, 1.45], ["N", 13.15, -4.23, 4.31], ["N", 5.84, 3.37, -1.44], ["N", 11.69, -1.71, 1.43], ["N", 11.68, -1.71, 4.3], ["N", 11.7, -1.7, 7.18], ["N", 11.69, -1.69, 10.04], ["N", 10.21, 0.84, -4.31], ["N", 10.22, 0.83, -1.44], ["N", 10.21, 0.83, 1.43], ["N", 10.22, 0.81, 4.3], ["N", 10.22, 0.83, 7.18], ["N", 10.22, 0.83, 10.05], ["N", 8.76, 3.36, -1.44], ["N", 8.77, 3.35, 4.32], ["N", 8.76, 3.34, 7.18], ["N", 7.3, 5.89, 1.43], ["N", 7.3, 5.91, 4.32], ["N", 16.07, -4.24, 1.45], ["N", 8.76, 3.36, -4.3], ["N", 14.66, -1.72, -1.4], ["N", 14.61, -1.71, 1.44], ["N", 14.61, -1.7, 4.31], ["N", 14.6, -1.7, 7.18], ["N", 13.14, 0.81, 1.43], ["N", 13.14, 0.82, 4.3], ["N", 13.14, 0.83, 7.18], ["N", 13.15, 0.82, 10.04], ["N", 5.82, 8.42, 4.29], ["N", 11.67, 3.37, -4.31], ["N", 11.68, 3.36, -1.44], ["N", 11.66, 3.35, 1.44], ["N", 11.68, 3.35, 10.06], ["N", 10.22, 5.89, -1.43], ["N", 10.2, 5.89, 1.45], ["N", 10.21, 5.92, 4.32], ["N", 10.19, 5.87, 7.2], ["N", 2.91, -1.66, 1.45], ["N", 17.53, -1.7, 1.45], ["N", 17.52, -1.71, 4.32], ["N", 16.06, 0.82, 1.44], ["N", 16.06, 0.82, 4.31], ["N", 16.06, 0.82, 7.18], ["N", 8.75, 8.41, 1.43], ["N", 14.6, 3.34, -1.42], ["N", 14.58, 3.34, 1.45], ["N", 14.59, 3.34, 4.31], ["N", 14.62, 3.35, 7.18], ["N", 14.61, 3.34, 10.04], ["N", 8.78, -6.77, 7.18], ["N", 13.13, 5.88, -1.42], ["N", 13.12, 5.88, 1.45], ["N", 13.13, 5.88, 4.31], ["N", 7.33, -4.24, 4.34], ["N", 11.67, 8.41, 1.44], ["N", 5.83, -1.69, -1.42], ["N", 5.84, -1.67, 1.45], ["N", 18.98, 0.82, 4.32], ["N", 11.67, 8.41, -1.43], ["N", 17.5, 3.35, 1.45], ["N", 17.51, 3.34, 4.31], ["N", 17.52, 3.34, 7.18], ["N", 11.7, -6.76, 4.32], ["N", 16.0, 5.85, 1.44], ["N", 16.05, 5.88, 4.3], ["N", 10.21, -4.24, 1.45], ["N", 14.58, 8.42, -1.44], ["N", 8.76, -1.69, -4.3], ["N", 8.76, -1.69, -1.44], ["N", 20.44, 3.34, 4.32], ["N", 14.61, -6.77, 1.45], ["N", 13.15, -4.25, -1.41], ["Ta", 5.83, 10.1, 5.73], ["Ta", 5.86, -5.07, 5.74], ["Ta", 4.34, -2.52, 2.94], ["Ta", 16.07, 2.49, 11.47], ["Ta", 2.92, 0.0, 0.01], ["Ta", 2.94, 0.02, 2.88], ["Ta", 8.76, -5.08, 2.89], ["Ta", 8.78, -5.08, 5.75], ["Ta", 8.78, -5.08, 8.61], ["Ta", 7.3, -2.52, 0.01], ["Ta", 7.27, -2.56, 2.88], ["Ta", 7.31, -2.57, 5.75], ["Ta", 11.67, 10.09, 0.0], ["Ta", 5.83, -0.01, -2.86], ["Ta", 5.83, -0.01, 0.01], ["Ta", 5.83, 0.02, 2.87], ["Ta", 5.83, -0.04, 5.72], ["Ta", 4.39, 2.53, 0.0], ["Ta", 4.38, 2.55, 2.86], ["Ta", 2.93, 5.06, 2.87], ["Ta", 11.68, -5.06, 0.01], ["Ta", 11.69, -5.07, 2.87], ["Ta", 11.7, -5.08, 5.75], ["Ta", 10.23, -2.56, -2.89], ["Ta", 10.2, -2.55, 0.0], ["Ta", 10.21, -2.55, 2.87], ["Ta", 10.24, -2.55, 5.74], ["Ta", 10.24, -2.54, 8.61], ["Ta", 8.76, -0.01, -5.73], ["Ta", 8.78, -0.02, -2.87], ["Ta", 8.76, 0.0, 0.0], ["Ta", 8.75, -0.02, 2.87], ["Ta", 8.76, -0.04, 5.74], ["Ta", 8.77, -0.02, 8.61], ["Ta", 7.3, 2.52, -2.87], ["Ta", 7.29, 2.52, 0.0], ["Ta", 7.33, 2.53, 2.88], ["Ta", 7.32, 2.49, 5.75], ["Ta", 5.84, 5.05, 0.0], ["Ta", 5.85, 5.07, 2.87], ["Ta", 5.87, 5.05, 5.75], ["Ta", 14.61, -5.08, 0.01], ["Ta", 14.61, -5.08, 2.88], ["Ta", 13.12, -2.5, -2.84], ["Ta", 13.18, -2.55, -0.02], ["Ta", 13.14, -2.55, 2.87], ["Ta", 13.15, -2.55, 5.74], ["Ta", 11.73, -0.01, -2.87], ["Ta", 11.66, -0.03, -0.02], ["Ta", 11.68, -0.03, 2.86], ["Ta", 11.69, 0.0, 5.74], ["Ta", 11.68, 0.0, 8.61], ["Ta", 11.68, -0.02, 11.48], ["Ta", 10.21, 2.53, -5.74], ["Ta", 10.22, 2.52, -2.87], ["Ta", 10.22, 2.5, 0.0], ["Ta", 10.21, 2.51, 2.88], ["Ta", 10.22, 2.51, 5.74], ["Ta", 10.21, 2.53, 8.61], ["Ta", 8.75, 5.05, -2.86], ["Ta", 8.75, 5.05, 0.0], ["Ta", 8.75, 5.07, 2.9], ["Ta", 8.78, 5.02, 5.75], ["Ta", 8.73, 5.05, 8.61], ["Ta", 7.27, 7.58, 2.86], ["Ta", 7.3, 7.59, 5.75], ["Ta", 16.08, -2.55, 0.01], ["Ta", 16.07, -2.55, 2.88], ["Ta", 14.6, -0.04, -0.01], ["Ta", 14.6, -0.02, 2.87], ["Ta", 14.6, -0.02, 5.74], ["Ta", 14.6, -0.02, 8.61], ["Ta", 13.15, 2.53, -2.88], ["Ta", 13.12, 2.51, 0.0], ["Ta", 13.13, 2.49, 2.86], ["Ta", 13.13, 2.53, 5.75], ["Ta", 13.14, 2.53, 8.61], ["Ta", 13.14, 2.5, 11.48], ["Ta", 11.68, 5.05, -2.87], ["Ta", 11.66, 5.03, 0.01], ["Ta", 11.65, 5.05, 2.9], ["Ta", 11.68, 5.05, 5.81], ["Ta", 11.63, 5.09, 8.64], ["Ta", 10.21, 7.57, 0.0], ["Ta", 10.21, 7.57, 2.87], ["Ta", 10.22, 7.56, 5.8], ["Ta", 17.52, -0.02, 2.88], ["Ta", 17.52, -0.03, 5.75], ["Ta", 16.04, 2.5, 0.01], ["Ta", 16.06, 2.51, 2.88], ["Ta", 16.06, 2.51, 5.74], ["Ta", 16.07, 2.5, 8.61], ["Ta", 14.57, 5.02, 0.01], ["Ta", 14.57, 5.03, 2.88], ["Ta", 14.58, 5.02, 5.74], ["Ta", 13.13, 7.57, -2.87], ["Ta", 13.14, 7.56, 0.0], ["Ta", 13.13, 7.57, 2.88], ["Ta", 18.97, 2.52, 2.88], ["Ta", 18.98, 2.5, 5.75], ["Ta", 17.5, 5.05, 2.87], ["Ta", 16.05, 7.54, -0.01]]}, "notes_on_the_results": {"doubts": ["In r²SCAN, PBEsol and LDA the cells differ so much that the value is over 15% unsure.", "The perfect crystal should give zero, but gives 270 µΩ·cm in r²SCAN, 180 µΩ·cm in PBEsol and 180 µΩ·cm in LDA, as the fit can take low transitions between a crystal's own bands for scattering. So the method may not resolve this value, which could be much too high.", "The perfect crystal has few or slow carriers, which so few k-points sample poorly, so with few or weak defects the value may be off severalfold."]}, "run_times": ["relaxations with the learned potential PET-MAD, and not DFT, 4 runs (192 to 204 atoms): 32 to 52 s each on 4 vCPUs (AMD EPYC).", "PBEsol relaxation, in VASP, 4 runs (192 to 204 atoms): 914 to 1,389 s each on 32 vCPUs (AMD EPYC, Intel Xeon).", "r²SCAN single point with optical matrix elements, in VASP, 6 runs (192 to 204 atoms): 980 to 1,551 s each on 32 vCPUs (AMD EPYC).", "PBEsol single point with optical matrix elements, in VASP, 6 runs (192 to 204 atoms): 705 to 1,326 s each on 32 vCPUs (AMD EPYC, Intel Xeon).", "LDA single point with optical matrix elements, in VASP, 6 runs (192 to 204 atoms): 591 to 1,491 s each on 32 vCPUs (AMD EPYC)."]}